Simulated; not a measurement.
{"material": "amorphous SiO₂/largely crystalline HfO₂ with an oxide layer of 75% Yb and 25% In", "family": "dipole layers between amorphous silica and largely crystalline hafnia", "design": {"dopant": "Yb", "codopant": "In", "share": 25}, "added_cations_1e14_per_cm2": {"In": 1.81, "Yb": 5.44}, "method": "Learned potentials made this structure. NEP89 quenched the two films, and PET-MAD relaxed them, and then, with every mass set to 25 u, melted the middle of the stack at 5000 K, held it at 3200 K for 4.5 ps, cooled it to 1400 K in 9 ps and then to 100 K, and relaxed it. r²SCAN in VASP at 420 eV (PAW, Γ point, dipole correction) then relaxed it for up to 12 steps, towards 0.12 eV/Å. Atoms tagged 0 stayed where the potentials put them, and those tagged 2 moved as one body. A threshold shift is the vacuum step of a blank, which is the same stack with a layer of HfO₂, less this stack's. The learned potential is poor for open 4f shells, so it melted Lu in place of Yb, and only the DFT relaxation tells the two apart. There Yb is trivalent, with its 4f electrons held in the core, so their levels are left out of the gap. Our DFT code has no PAW file of Eu, Gd or Yb with 4f in the core, so VASP calculated these cells. The undoped ones are our DFT code's.", "check_against_measurements": "This method missed its check: for six elements, differences between mean shifts were 0.32 V off, where 0.25 was allowed and predicting no change gives 0.44. That supports a large change's direction, and not its size. The other quantities are unchecked. No measured shift was compared for In. No measured shift was compared for Yb.", "limits": "There is no silicon channel, gate metal or fixed charge, and the layer was put at the interface by hand. The potentials have no explicit long-range electrostatics. PET-MAD's energies favour large dipoles more than r²SCAN's do, so it probably exaggerates differences between layers. The slab's free faces can set its gap. The melt's height is fixed by an assumed volume for each oxide, which the added thickness mostly repeats.", "note": "This is one small glass. Its step scatters from glass to glass by 0.6 to 1.2 V, depending on the layer, so only the mean of many is a prediction. A state's shares are of its weight inside VASP's PAW spheres, and another division would give other shares.", "zero_of_the_shifts": "The blank only adds HfO₂ to HfO₂, which should shift nothing, yet its vacuum step lies 0.26 ± 0.05 V from that of the stack with no layer, for an unknown cause. So the zero of these shifts is unsure by about that much, and those from the blank were mostly more negative than the measured ones. This layer's mean shift is negative from the blank and positive from the stack with no layer, so the calculation doesn't show which way it moves a threshold.", "threshold_shift_of_all_cells_V": {"mean": -0.165, "standard_error": 0.072, "cells": 125, "mean_from_the_stack_with_no_layer": 0.103}, "r2SCAN": {"vacuum_step_hafnia_less_silica_eV": -1.225, "slab_gap_eV": 3.995, "highest_filled_state_shares": {"Si": 0.0, "O": 0.8, "Hf": 0.02, "Yb": 0.18, "In": 0.0}, "lowest_empty_state_shares": {"Si": 0.01, "O": 0.29, "Hf": 0.46, "Yb": 0.11, "In": 0.13}, "threshold_shift_V": -0.867, "largest_force_left_eV_per_angstrom": 0.341, "dopants": {"In": {"effective_coordination_number": 4.79, "oxygen_bond_angstrom": 2.108, "share_of_its_oxygens_on_Si": 0.2, "share_of_its_oxygens_on_Hf": 0.8}, "Yb": {"effective_coordination_number": 5.0, "oxygen_bond_angstrom": 2.169, "share_of_its_oxygens_on_Si": 0.36, "share_of_its_oxygens_on_Hf": 0.6}}, "Si_O_Si_bridges": 45, "oxygens_on_one_Si": 7, "O_O_bonds": 0}, "structure_from_the_learned_potentials": {"cell_angstrom": [10.5, 10.5, 29.0], "elements": "Si O Si Si Si O O O O Si O O Si O O O O O Si O O Si O O Si Si O Si O Si O O O O Si O O Si O Si O O O Si Si O Si Si Si O Si O O O Si O O O O O O O O Si O O O O O Si O O O Hf Hf Hf Hf Hf Hf O Hf O Hf O O O O O Hf Hf O O O O Hf O O O Hf O O O O O Hf O O O O Hf Hf Hf Hf O O O O O O O O Hf O Hf O O O Hf O O O O Hf O O O O Hf O Hf O O Hf O O O Yb Yb O O O O Yb O In O O Yb Yb Yb O In O O", "tags": "11110110001110111110001100100110001001000111100100111100011001000011011112122121111121212221122221111212121121221211221111211221112211222222122211111111111111111111", "positions_angstrom": [[9.671, 8.345, 12.103], [9.419, 10.106, 12.124], [6.21, 8.295, 11.306], [2.375, 7.448, 9.457], [8.864, 7.868, 6.318], [0.146, 1.9, 11.864], [1.678, 6.376, 10.451], [5.533, 2.681, 6.655], [7.373, 4.471, 6.015], [2.384, 2.802, 8.871], [3.467, 6.342, 18.203], [9.233, 3.711, 10.299], [5.687, 5.358, 11.556], [10.433, 10.126, 8.546], [4.672, 10.326, 10.477], [8.616, 0.837, 9.823], [9.066, 8.234, 10.466], [3.297, 1.783, 9.689], [8.059, 7.5, 9.395], [9.747, 3.645, 5.366], [7.304, 3.575, 8.459], [9.928, 2.061, 5.746], [8.52, 7.988, 13.273], [10.037, 6.588, 11.975], [4.35, 5.27, 8.775], [6.373, 3.944, 7.166], [2.615, 8.789, 10.311], [0.784, 9.171, 7.534], [3.167, 4.187, 8.656], [1.01, 5.948, 11.854], [9.744, 5.614, 14.651], [6.188, 0.344, 5.636], [8.029, 0.079, 7.482], [1.421, 7.861, 8.219], [0.148, 3.184, 10.962], [2.064, 2.247, 7.407], [4.922, 0.519, 7.989], [6.248, 2.474, 11.742], [10.311, 8.581, 6.397], [8.949, 4.845, 6.148], [3.718, 6.763, 8.854], [4.695, 8.336, 11.879], [6.565, 6.714, 11.939], [8.562, 4.465, 9.034], [4.746, 1.094, 9.525], [1.906, 10.106, 6.851], [2.13, 1.106, 6.274], [8.185, 0.314, 11.324], [5.07, 1.144, 6.489], [5.334, 5.141, 7.506], [3.402, 5.613, 13.652], [7.01, 9.671, 11.586], [5.843, 2.114, 10.177], [8.111, 5.894, 9.648], [7.746, 10.481, 5.876], [3.649, 1.097, 5.69], [9.071, 6.394, 5.643], [5.312, 5.095, 10.043], [6.682, 4.117, 11.986], [9.815, 1.931, 7.375], [0.899, 1.515, 5.276], [5.004, 2.178, 12.665], [9.45, 4.824, 7.705], [9.256, 0.728, 8.314], [8.181, 7.773, 7.803], [7.981, 8.925, 5.436], [0.794, 4.365, 11.879], [7.602, 1.642, 12.065], [8.751, 1.072, 5.159], [3.627, 9.486, 11.371], [6.532, 7.976, 9.749], [1.016, 3.024, 9.618], [1.769, 3.951, 19.416], [6.97, 9.169, 23.412], [8.847, 2.344, 18.09], [8.72, 6.585, 22.313], [5.217, 1.333, 22.31], [3.443, 5.021, 19.67], [5.217, 6.583, 22.314], [5.357, 6.311, 20.19], [6.911, 4.902, 19.728], [10.436, 1.13, 17.77], [8.854, 5.519, 16.326], [3.438, 8.652, 19.5], [1.716, 10.464, 23.782], [5.158, 3.857, 19.393], [10.472, 5.176, 21.834], [5.153, 10.21, 18.176], [10.469, 9.172, 23.413], [1.717, 6.583, 22.318], [10.465, 10.426, 21.829], [0.609, 8.642, 12.89], [3.187, 1.562, 17.85], [3.466, 10.421, 21.826], [10.469, 3.92, 23.415], [6.969, 2.446, 22.023], [1.716, 2.77, 23.838], [4.977, 4.21, 16.806], [8.702, 7.514, 18.621], [7.247, 5.846, 18.01], [8.672, 6.265, 20.244], [8.72, 8.021, 23.84], [1.617, 6.424, 20.141], [5.217, 10.462, 23.783], [1.793, 0.531, 16.42], [10.469, 7.702, 22.023], [3.978, 6.78, 14.644], [8.803, 3.767, 19.522], [8.716, 10.462, 23.787], [3.447, 0.172, 19.46], [8.719, 1.334, 22.312], [3.469, 9.169, 23.411], [1.835, 7.745, 18.414], [1.718, 8.023, 23.841], [0.454, 10.011, 15.2], [7.175, 8.638, 19.173], [6.97, 10.419, 21.827], [3.467, 7.696, 22.025], [1.725, 1.026, 20.236], [8.942, 3.566, 16.625], [10.333, 8.567, 19.179], [5.016, 2.437, 17.624], [10.468, 2.454, 22.02], [5.331, 5.967, 16.01], [8.794, 7.63, 16.63], [6.969, 7.696, 22.024], [8.715, 5.212, 23.784], [0.09, 4.943, 19.739], [5.494, 7.772, 16.744], [5.059, 1.19, 20.223], [5.218, 2.77, 23.837], [3.464, 5.169, 21.831], [0.156, 0.047, 19.521], [1.756, 9.861, 18.217], [6.966, 5.17, 21.829], [3.467, 2.447, 22.023], [5.216, 5.211, 23.787], [3.467, 3.918, 23.414], [8.72, 2.77, 23.84], [1.715, 1.335, 22.309], [1.977, 1.632, 14.716], [5.218, 8.021, 23.838], [6.968, 3.918, 23.412], [1.718, 5.213, 23.794], [7.066, 5.707, 15.071], [1.996, 6.3, 13.138], [0.917, 0.404, 13.098], [8.325, 5.853, 13.213], [8.848, 0.959, 19.948], [7.362, 10.112, 15.595], [2.863, 10.203, 12.564], [10.156, 5.898, 18.055], [6.812, 0.193, 19.583], [4.304, 5.394, 12.338], [5.205, 7.878, 18.769], [3.169, 9.773, 15.682], [3.382, 4.295, 14.508], [2.024, 8.228, 14.691], [8.957, 9.062, 15.118], [5.39, 9.923, 16.094], [5.038, 1.584, 15.814], [3.859, 2.332, 14.299], [1.494, 7.55, 16.531], [6.935, 1.861, 18.118]]}, "structure_after_r2SCAN": {"cell_angstrom": [10.5, 10.5, 29.0], "elements": "Si O Si Si Si O O O O Si O O Si O O O O O Si O O Si O O Si Si O Si O Si O O O O Si O O Si O Si O O O Si Si O Si Si Si O Si O O O Si O O O O O O O O Si O O O O O Si O O O Hf Hf Hf Hf Hf Hf O Hf O Hf O O O O O Hf Hf O O O O Hf O O O Hf O O O O O Hf O O O O Hf Hf Hf Hf O O O O O O O O Hf O Hf O O O Hf O O O O Hf O O O O Hf O Hf O O Hf O O O Yb Yb O O O O Yb O In O O Yb Yb Yb O In O O", "tags": "11110110001110111110001100100110001001000111100100111100011001000011011112122121111121212221122221111212121121221211221111211221112211222222122211111111111111111111", "positions_angstrom": [[9.636, 8.188, 12.005], [9.33, 9.952, 12.136], [6.139, 8.215, 11.318], [2.361, 7.417, 9.455], [8.864, 7.868, 6.318], [0.08, 1.746, 11.781], [1.659, 6.284, 10.369], [5.533, 2.681, 6.655], [7.373, 4.471, 6.015], [2.384, 2.802, 8.871], [2.928, 5.876, 18.029], [9.203, 3.648, 10.283], [5.6, 5.241, 11.572], [10.433, 10.126, 8.546], [4.648, 10.257, 10.408], [8.598, 0.774, 9.825], [9.029, 8.19, 10.402], [3.319, 1.8, 9.696], [8.0, 7.455, 9.371], [9.747, 3.645, 5.366], [7.304, 3.575, 8.459], [9.928, 2.061, 5.746], [8.519, 7.761, 13.188], [9.976, 6.43, 11.818], [4.35, 5.27, 8.775], [6.373, 3.944, 7.166], [2.577, 8.727, 10.371], [0.784, 9.171, 7.534], [3.167, 4.187, 8.656], [0.964, 5.814, 11.742], [9.699, 5.19, 14.39], [6.188, 0.344, 5.636], [8.029, 0.079, 7.482], [1.421, 7.861, 8.219], [0.111, 3.052, 10.913], [2.064, 2.247, 7.407], [4.922, 0.519, 7.989], [6.259, 2.381, 11.729], [10.311, 8.581, 6.397], [8.949, 4.845, 6.148], [3.718, 6.763, 8.854], [4.642, 8.358, 11.948], [6.434, 6.628, 11.946], [8.562, 4.443, 9.03], [4.746, 1.07, 9.518], [1.906, 10.106, 6.851], [2.13, 1.106, 6.274], [8.152, 0.222, 11.31], [5.07, 1.144, 6.489], [5.334, 5.141, 7.506], [3.18, 5.124, 13.583], [6.955, 9.592, 11.574], [5.886, 2.038, 10.155], [8.082, 5.857, 9.655], [7.746, 10.481, 5.876], [3.649, 1.097, 5.69], [9.071, 6.394, 5.643], [5.302, 5.054, 10.034], [6.675, 4.034, 11.941], [9.815, 1.931, 7.375], [0.899, 1.515, 5.276], [5.027, 2.072, 12.64], [9.45, 4.824, 7.705], [9.256, 0.728, 8.314], [8.181, 7.773, 7.803], [7.981, 8.925, 5.436], [0.772, 4.233, 11.788], [7.609, 1.552, 12.079], [8.751, 1.072, 5.159], [3.599, 9.501, 11.362], [6.471, 7.902, 9.756], [0.978, 2.926, 9.569], [1.241, 3.461, 19.143], [6.451, 8.638, 23.145], [8.35, 1.85, 17.787], [8.201, 6.054, 22.046], [4.698, 0.802, 22.043], [2.901, 4.524, 19.427], [4.698, 6.051, 22.047], [4.872, 5.805, 19.938], [6.401, 4.394, 19.46], [9.955, 0.632, 17.52], [8.762, 5.065, 16.018], [2.909, 8.166, 19.294], [1.197, 9.933, 23.514], [4.625, 3.41, 19.059], [9.954, 4.645, 21.566], [4.646, 9.69, 17.98], [9.95, 8.641, 23.146], [1.198, 6.052, 22.05], [9.946, 9.894, 21.561], [0.66, 8.461, 12.594], [2.737, 1.099, 17.66], [2.947, 9.89, 21.559], [9.95, 3.388, 23.147], [6.45, 1.915, 21.755], [1.197, 2.239, 23.571], [4.675, 3.708, 16.39], [8.186, 7.015, 18.376], [6.717, 5.331, 17.708], [8.127, 5.745, 19.969], [8.201, 7.49, 23.573], [1.089, 5.909, 19.926], [4.698, 9.931, 23.516], [1.418, 0.094, 16.301], [9.95, 7.171, 21.755], [3.825, 6.071, 14.728], [8.301, 3.271, 19.219], [8.197, 9.931, 23.52], [2.952, -0.309, 19.256], [8.2, 0.803, 22.045], [2.95, 8.638, 23.144], [1.306, 7.244, 18.237], [1.199, 7.492, 23.574], [0.152, 9.552, 15.021], [6.698, 8.142, 18.958], [6.451, 9.888, 21.56], [2.948, 7.164, 21.758], [1.208, 0.531, 19.991], [8.606, 3.13, 16.395], [9.784, 8.087, 18.932], [4.556, 1.996, 17.322], [9.949, 1.922, 21.752], [5.398, 5.473, 15.935], [8.383, 7.12, 16.397], [6.45, 7.165, 21.756], [8.196, 4.68, 23.517], [-0.428, 4.414, 19.506], [5.2, 7.336, 16.563], [4.568, 0.691, 19.99], [4.699, 2.239, 23.57], [2.946, 4.638, 21.564], [-0.356, -0.443, 19.272], [1.256, 9.364, 18.026], [6.447, 4.639, 21.562], [2.948, 1.916, 21.756], [4.697, 4.68, 23.52], [2.948, 3.387, 23.147], [8.201, 2.239, 23.573], [1.196, 0.804, 22.042], [1.633, 1.23, 14.687], [4.7, 7.49, 23.57], [6.45, 3.386, 23.145], [1.199, 4.682, 23.526], [7.031, 5.282, 14.809], [1.929, 6.111, 13.045], [0.758, 0.18, 13.004], [8.285, 5.581, 12.963], [8.356, 0.495, 19.68], [7.067, 9.768, 15.736], [2.874, 10.399, 12.478], [9.742, 5.462, 17.866], [6.327, -0.29, 19.32], [4.223, 5.128, 12.333], [4.675, 7.405, 18.548], [2.789, 9.283, 15.56], [2.758, 3.68, 13.999], [1.654, 7.781, 14.618], [8.663, 8.756, 15.11], [5.023, 9.433, 15.92], [4.588, 1.044, 15.584], [3.517, 1.794, 13.966], [0.962, 7.049, 16.362], [6.426, 1.438, 17.878]]}, "run_times": ["melt and quench of 2 cells with the learned potential PET-MAD, 64 runs (164 atoms): 4,088 to 6,541 s each on 4 vCPUs (AMD EPYC).", "r²SCAN relaxation in VASP, 127 runs (164 atoms): 902 to 9,894 s each on 16 vCPUs (AMD EPYC, Intel Xeon).", "HSE06 single point in VASP, 4 runs (164 atoms): 1,234 to 2,274 s each on 16 vCPUs (AMD EPYC).", "r²SCAN relaxation in VASP, with no result as it passed its time limit: 24,004 s on 16 vCPUs (AMD EPYC)."]}